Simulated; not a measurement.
{"formula": "AgCuS", "space_group": "Cmcm", "property": "spin–orbit splittings at the band edges", "method": {"name": "r²SCAN with spin–orbit coupling", "program": "dft", "known_error": "In our tests on 11 semiconductors with no atom heavier than tellurium, r²SCAN's split-off energies were typically 5% under the measured ones (in Carrier and Wei, arXiv:cond-mat/0403409), while its gaps are usually too narrow, and its spin splittings have had only one test against measurement (Sakano et al., arXiv:1205.3005)."}, "notes": ["The bands, and so the gap, were made self-consistent with spin–orbit coupling, with no atom moved.", "The crystal has an inversion, which with time reversal keeps every level twofold, so no band's spins are split.", "Coordinates of k are in the reciprocal axes of the conventional cell.", "The remaining notes are on the crystal's structure and ground state.", "r²SCAN puts Cu's and Ag's filled d levels too high, so such a compound's gap is typically 0.6 to 1.1 eV too narrow, and can close."], "structure": {"cell": {"a": 3.93, "b": 6.766, "c": 8.273}, "sites": [["Ag", "4a", 0, 0, 0], ["Cu", "4c", 0, 0.4709, 0.25], ["S", "4c", 0, 0.8071, 0.25]], "relaxed_in": "r²SCAN", "starting_structure": "a measured one from the Crystallography Open Database"}, "values": {"r²SCAN_gap_without_the_coupling_eV": 0.4, "r²SCAN_gap_with_the_coupling_eV": 0.4, "valence_top_at": "Γ", "conduction_bottom_at": "near k = (0, 0.1, 0.01)", "valence_spin_splitting_meV": 0, "valence_spin_splitting_coefficient_α_eV_Å": 0, "conduction_spin_splitting_meV": 0, "conduction_spin_splitting_coefficient_α_eV_Å": 0}, "measured": ["Measured on AgCuS (room-temperature orthorhombic (beta), Cmc21): band gap 0.9 eV (optical diffuse reflectance).", "Measured on AgCuS (room-temperature orthorhombic (beta), Cmc21): band gap 1.25 eV (powder, 300 K, diffuse reflectance)."], "ground_state": {"method": "r²SCAN", "program": "dft", "energy_above_hull_meV_per_atom": 17, "magnetic_order": "none"}, "notes_on_the_results": {"notes": ["Without the coupling, neither edge is a threefold level that lies clear of the other bands, so no split-off energy is given."]}, "run_times": {"this_property": ["r²SCAN+SOC single point with band energies (6 atoms, 144 k-points, with a search for the band edges over many further k-points): 8 s on 16 vCPUs (AMD EPYC)."]}}